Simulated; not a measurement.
{"formula": "MgAl2C2", "space_group": "P-3m1", "property": "point defect", "of": {"defect": "Sc on Mg's site"}, "method": {"name": "HSE06 supercell at one k-point, with the atoms held where r²SCAN left them after a search in PBEsol, and corrected for its size", "program": "VASP 6.6.1, with our DFT code for the band gap and the permittivities, and pydefect 0.10.1 for the correction", "known_error": "Twenty donors' levels were 0.13 eV from measured ones on average, but the eight deeper than 0.1 eV were 0.3 off and the worst 1.2."}, "notes": ["Charges from +1 to −3 were calculated, in a supercell of 90 atoms whose images lie 10.1 Å apart. There, at one mean-value k-point, away from Γ, VASP relaxed 20 defect structures with PBEsol, and then, with r²SCAN, the best at each charge that the defect held. A relaxation stops, often at its first step in the second functional, once it is predicted to gain under 4 meV more in the first or 8 meV in the second, and that gain is counted. One that runs out of steps may have up to 50 meV left. The size correction (after Kumagai and Oba) uses a static permittivity of 15 to 30 by axis.", "VASP then ran HSE06 on four of the defect's structures and on the perfect cell, with the atoms held. Those are the states that were stable in r²SCAN or might become so, with any other spin that lay lowest in PBEsol but that neither of the two could hold, and the hybrid hasn't tested any other charge. The valence-band top is the perfect cell's highest level, moved by r²SCAN's step from its k-point to the true top, and the gap of 2.5 eV is HSE06's by our DFT code.", "Where Sc has a partly filled d or f shell, its levels are less sure, since its structures and spins come from semilocal functionals, and a hybrid too can misplace such a shell.", "Only the nearest neighbours are listed, so longer bonds may be left out.", "The remaining notes are on the crystal's structure and ground state.", "The gap in r²SCAN is typically 20 to 30% too narrow, by our tests."], "caution": "Some of these results are doubtful; see the notes after them.", "values": {"host_band_gap_eV": 2.49, "stable_charges": [1, 0], "further_charges_may_be_stable": true, "transition_levels": [{"charges": "+1/0", "above_valence_band_eV": 2.12, "below_conduction_band_eV": 0.37}]}, "structure": {"cell": {"a": 3.373, "c": 5.785}, "sites": [["Mg", "1a", 0, 0, 0], ["Al", "2d", "1/3", "2/3", 0.3506], ["C", "2d", "1/3", "2/3", 0.7296]], "relaxed_in": "r²SCAN", "starting_structure": "a measured one from the Crystallography Open Database"}, "ground_state": {"method": "r²SCAN", "program": "our DFT code", "energy_above_hull_meV_per_atom": 0, "magnetic_order": "none"}, "notes_on_the_results": {"notes": ["As the Fermi level rises through the gap, the defect's charge goes from +1 to 0. (+1/0) lies 2.12 eV above the valence-band top and 0.37 eV below the conduction-band bottom. No negative state was found to be stable in the gap (but no starting structure put a second electron into the first one's distortion).", "Counting from the valence-band top, the study from r²SCAN's energies, in the same gap, has (+1/0) at 1.84 eV. That study's energy at a charge of 0 isn't plain r²SCAN's, whose self-interaction tends to spread a carrier. The trapped electron's energy is taken from its orbital, as calculated in the same structure without that carrier.", "At a charge of +1, it has 6 C at 2.46 Å and 6 Al at 2.84 Å, where Mg had 6 C at 2.50 Å and 6 Al at 2.81 Å. At a charge of 0, with one unpaired electron and 80% of the atoms' spin on one Sc, it has 6 C at 2.49 to 2.52 Å and 6 Al at 2.82 to 2.86 Å, where Mg had 6 C at 2.50 Å and 6 Al at 2.81 Å.", "With self-interaction taken out, the study in r²SCAN traps an electron 0.66 eV from the conduction-band bottom, at a charge of 0. Methods can differ by half an eV or more on such a carrier, even on one structure.", "HSE06 often makes so wide a gap too narrow, by a few tenths of an eV or, in the widest, by over 2 eV, so levels may lie further from one edge or both than is given, and one just inside the true gap may be missed."]}, "run_times": {"this_property": ["Our DFT code, r²SCAN single point (5 atoms, 196 k-points): 5 s on 4 vCPUs (AMD EPYC).", "Our DFT code, HSE06 single point with band energies (5 atoms, 196 k-points, bands at 3 k-points): 16 s on 16 vCPUs (AMD EPYC).", "Our DFT code, r²SCAN single point with band energies (5 atoms, 375 k-points, bands at 4 k-points): 3 s on 4 vCPUs (Intel Xeon 6975P-C).", "Our DFT code, r²SCAN DFPT Γ-point phonons, permittivity and Born charges with their ground state (5 atoms, 196 k-points, further k-points of its own for the field's response): 10 s on 4 vCPUs (AMD EPYC 9R45).", "pydefect, finite-size charge corrections, 33 runs: 1 to 6 s each on 4 vCPUs (AMD EPYC), summing to 1.8 min.", "Its runs, timed or not, include those on the perfect crystal, and the semilocal search for the defect's structures."]}}